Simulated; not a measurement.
{"formula": "RbCuPdSe5", "space_group": "P2_1/m", "property": "Bader charges", "method": {"name": "r²SCAN, with Bader's analysis of the density", "program": "our DFT code", "known_error": "In our tests on over 100 crystals, our DFT code's and VASP's mean charges of an element differed by 0.01 e in the median, and by about 0.3 e at most, in perchlorates, where our DFT code's match a calculation with all the electrons."}, "notes": ["Sites are numbered by element in the order of the structure's list, and are given only where an element's atoms differ by 0.05 e or more.", "A Bader charge is not an oxidation state: in a salt it's usually smaller, and in an alloy it also counts how the atoms share the space.", "Our own script averages the atoms' charges, and gives any maximum of the density on a bond between two like atoms of a non-metal or metalloid to those atoms.", "The remaining notes are on the crystal's structure and ground state.", "r²SCAN puts Cu's and Ag's filled d levels too high, so such a compound's gap is typically 0.6 to 1.1 eV too narrow, and can close."], "values": {"mean_charges_e": {"Rb": 0.82, "Cu": 0.42, "Pd": 0.14, "Se": -0.28}, "charges_of_unlike_sites_e": {"Se1": -0.15, "Se2": -0.15, "Se3": -0.56, "Se4": -0.27}, "mean_basin_volumes_Å3": {"Rb": 28.8, "Cu": 14.4, "Pd": 21.5, "Se": 28.5}}, "structure": {"cell": {"a": 6.32, "b": 7.33, "c": 9.17, "beta": 102.49}, "sites": [["Rb", "2e", 0.2376, 0.25, 0.4496], ["Cu", "2e", 0.3942, 0.25, 0.8918], ["Pd", "2a", 0, 0, 0], ["Se", "2e", 0.5389, 0.25, 0.1538], ["Se", "2e", 0.7745, 0.25, 0.8645], ["Se", "2e", 0.788, 0.25, 0.6102], ["Se", "4f", 0.1937, 0.5094, 0.792]], "relaxed_in": "r²SCAN", "starting_structure": "a measured one from the Crystallography Open Database"}, "ground_state": {"method": "r²SCAN", "program": "our DFT code", "energy_above_hull_meV_per_atom": 0, "magnetic_order": "none"}, "run_times": {"this_property": ["Our DFT code, r²SCAN single point with Bader charges (16 atoms, 90 k-points): 21 s on 16 vCPUs (AMD EPYC)."]}}